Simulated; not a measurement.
{"formula": "Sr3Ag2", "space_group": "P4/mbm", "property": "relaxed structure and formation energy", "method": {"name": "r²SCAN", "program": "dft", "known_error": "On alloys and other crystals with few anions or none in our tests, it missed measured formation enthalpies by 0.05 eV per atom and volumes by 1.5% on average. Its competing phases and elements may have used any of our builds. Put on one zero, their energies agreed within 0.13 meV per atom in nine of ten, but about one magnetic run in fifty ended in another state."}, "notes": ["A learned potential took the relaxation's first steps, and DFT finished it. No distortion of lower symmetry was looked for, except any that an order of spins or orbitals brings, so the crystal may be unstable against one.", "The hull is built from a list of measured and predicted phases of these elements, in the same method. Most of those were relaxed by a learned potential and then loosely by DFT, which in a few left the potential's cell as it was.", "In our tests the cohesive energies of 22 transition metals missed by 0.4 eV per atom on average, and a compound carries its elements' errors in proportion.", "The states at the Fermi level are averaged over about 0.1 eV.", "A label such as Sr1 counts that element's sites, in the structure's order.", "The formation energy is relative to fcc Sr (ferromagnetic in r²SCAN, unlike the real metal; the moments lower that metal by about 8 meV per Sr atom) and fcc Ag."], "structure": {"cell": {"a": 8.586, "c": 4.708}, "sites": [["Sr", "2a", 0, 0, 0], ["Sr", "4h", 0.1659, 0.6659, 0.5], ["Ag", "4g", 0.3805, 0.8805, 0]], "relaxed_in": "r²SCAN", "before_relaxation": {"source": "a calculated one from the Open Quantum Materials Database", "space_group": "P4/mbm", "cell": {"a": 8.622, "c": 4.506}, "sites": [["Sr", "2a", 0, 0, 0], ["Sr", "4h", 0.1649, 0.6649, 0.5], ["Ag", "4g", 0.3753, 0.8753, 0]]}}, "values": {"formation_energy_eV_per_atom": -0.226, "energy_above_hull_meV_per_atom": 9, "cohesive_energy_eV_per_atom": 2.45, "band_gap_eV": 0.0, "states_at_fermi_level_per_eV_per_atom": 0.78, "unenhanced_sommerfeld_coefficient_mJ_per_K2_per_mol_of_atoms": 1.84, "density_g_per_cm3": 4.58, "volume_Å3_per_atom": 34.71, "magnetic_order": "none", "dimensions_of_bonding": 3, "is_polar": false, "nearest_neighbours_Å": {"Ag–Ag": 2.9, "Sr–Ag": 3.42}, "neighbours": {"Sr1": "4 Ag at 3.42 Å and 8 Sr at 3.97 Å [distorted cuboctahedron]", "Sr2": "6 Ag (4 at 3.42 and 2 at 3.51 Å) and 5 Sr (4 at 3.97 and 1 at 4.03 Å)", "Ag": "1 Ag at 2.90 Å and 8 Sr (6 at 3.42 and 2 at 3.51 Å)"}, "lowest_mixture_of_other_formulas": [{"formula": "SrAg", "space_group": "Pnma", "share_of_atoms": 0.533, "formation_energy_eV_per_atom": -0.289, "structure_is_from": "the Materials Project"}, {"formula": "Sr5Ag2", "space_group": "C2/c", "share_of_atoms": 0.467, "formation_energy_eV_per_atom": -0.168, "structure_is_from": "Alexandria"}], "energy_above_that_mixture_meV_per_atom": 7}, "measured": ["Measured on Sr3Ag2 (R-3): volume 35.54 Å³/atom (diffraction)."], "notes_on_the_results": {"notes": ["The crystal lies 9 meV per atom above another structure of this formula, a measured one (COD 1509721) in space group R-3. That structure has a formation energy of −0.236 eV per atom and 35.6 Å³ per atom, and is listed with 15 atoms in its primitive cell. On its own mesh of k-points, that structure's gap is zero in r²SCAN.", "The relaxed crystal is itself among the listed phases, one built by analogy with a form of Eu₃Ag₂.", "No lower state came from starting with parallel or opposed spins."]}, "run_times": {"relaxation_and_ground_state": ["The learned potential PET-MAD, first guess at the structure, which DFT may not use (10 atoms): 10 s on 4 vCPUs (Intel Xeon).", "r²SCAN single point, 8 runs (10 atoms): from 9 s (90 k-points, light settings) to 21 s (252 k-points) on 4 vCPUs (AMD EPYC), summing to 2.1 min.", "r²SCAN single point, 4 runs (spin-polarised, light settings): from 8 s (10 atoms, 90 k-points) to 35 s (20 atoms, 54 k-points) on 16 vCPUs, summing to 78 s.", "r²SCAN relaxation (10 atoms, 108 k-points, 4 steps): 9 s on 16 vCPUs (AMD EPYC).", "r²SCAN single point with band energies (10 atoms, 160 k-points, bands at 88 k-points): 11 s on 16 vCPUs (AMD EPYC).", "Together these used 35 vCPU-minutes."]}}